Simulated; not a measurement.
{"fragment": "Ir", "formula": "Ir", "covered_by": "CO*, 8 in the cell, or 7.8 a nm²", "face": "Ir(111)", "about": "Part of a network of reactions for the thermal atomic layer deposition of Ir on itself. The slab was cut from the crystal at rev-vdW-DF2's lattice (a = 3.859 Å), and is 11.1 Å thick, with its lowest 67% of atoms held. In rev-vdW-DF2's tests of this slab with Cl, CO and an adatom, a finer k-mesh than the energies' moved an energy of adsorption by up to 0.02 eV (1.0%), a wider cell (where the site was the same) by 0.05 eV (2.3%), and more held layers by 0.06 eV (2.9%), where the percentages are of those energies' mean size.", "method": "Plane-wave PAW DFT in our DFT code. rev-vdW-DF2 made the structures and vibrations, from starts that learned potentials proposed, and r²SCAN+rVV10, optB88-vdW and RPBE are single points on those structures. optB88-vdW is close kin to rev-vdW-DF2, so their agreement shows little. RPBE has no dispersion, so it binds large fragments too weakly, to the slab and to each other. A star marks what is adsorbed. Energies are electronic, with no zero-point energy unless they say so. PET-MAD ran with D3 dispersion. The slab is Ir96, with its lowest 64 atoms held, in a cell of 1.03 nm² by 27.5 Å, with a dipole correction. Its k-mesh is 2×2 shifted for structures and 3×3 shifted for energies, which are extrapolated from a Gaussian smearing of 0.2 eV. Each energy had a search for lower electronic states. rev-vdW-DF2's also tested for a magnet, and the other methods have spin only where it found one. In a bond or a structure the slab's atoms are marked (s) and the layer's (l), and z is from the slab's highest atom under the layer alone. Atoms count as bonded within 1.22 times the sum of their covalent radii plus 0.1 Å, and hollows of different stacking aren't told apart. Wavenumbers are with the slab held still, so by the reduced mass the stretch of a bond to one of its atoms is too low, by up to about half where that atom is much the lighter. The layer is held still too, so the stretch of a heavy atom's bond to one of its light atoms can be several times too low. The layer's copies are spectators, and whatever the equation names is added to them. Every structure has that same count, which stay whole on the slab but are arranged anew, and its energy is taken against the layer alone, as its own search arranged it, which needn't be the lowest way. What is added can squeeze the spectators into the rest of a small cell, which can cost more than on a wide face at this coverage. Only a metal atom that is added, bare or in a complex, may bond to spectators, and not if one of its ligands is their like. Any other bond to one counts as another species, and so as another step. Whether such a layer would form, or last at a process's temperature, isn't tested here.", "the_layer_alone_in_rev-vdW-DF2": {"copies_by_their_bonds": {"C to 1 Ir": 8}}, "known_errors": ["Against 9 binding energies of H, O and small molecules on Ru, Rh and Ir, derived from measurements, the mean absolute error was 0.33 eV (29% of the mean size) in rev-vdW-DF2, 0.49 (43%) in r²SCAN+rVV10, 0.33 (29%) in optB88-vdW and 0.29 (25%) in RPBE. In rev-vdW-DF2, all of them were too strong. RPBE's error is mostly that of NH₃ and two alkanes, which it binds too weakly or not at all. In rev-vdW-DF2, 7 differences between them of over 0.2 eV (0.61 on average) were 25% off, and 100% had the right sign. So rev-vdW-DF2 missed our pass mark (0.2 eV and 25%, with differences under 50% off and 85% right in sign). Trends between faces are barely tested. No measured case had a halogen, a precursor or a large ligand, or was on Mo or a compound.", "That check is of clean faces. Among spectators only two values were checked, water's binding among O on Ru and CO's barrier to burning among O on Rh (with 0.44 of a layer, against the measured 0.5), and the mean absolute error was 0.18 eV (20% of the mean size) in rev-vdW-DF2, 0.33 (37%) in r²SCAN+rVV10, 0.18 (21%) in optB88-vdW and 0.27 (30%) in RPBE. These are too few for a pass.", "A lower arrangement may exist. A fragment that is no step's reactant has seldom had such a start.", "Of 161 random states and tops on covered faces, a search twice as long from another seed found one lower by over 0.1 eV for 29 (18%), by 1.12 eV at most, and only a higher one for 25. It found one for 1 of the 2 that had none.", "In 14 random cases with no spin in the narrower cells, VASP's r²SCAN+rVV10 gave the saddles' heights over their two ends within 0.008 eV of this program's on average (1.0% of their mean size), and 0.04 eV at worst."], "search": "The learned potential PET-MAD relaxed 72 starts, and then 32 changes to the lowest. Another learned potential relaxed the lowest again. DFT relaxed 5 of the proposed structures.", "reaction": "Ir(solid) → Ir*", "its_energy_eV": {"covered": {"rev-vdW-DF2": 2.02, "r²SCAN+rVV10": 2.16, "optB88-vdW": 1.93, "RPBE": 2.12, "range": "0.23 eV, 11% of their mean size (0.23 eV without RPBE)", "signs": "agree"}, "clean": {"rev-vdW-DF2": 1.83, "r²SCAN+rVV10": 1.93, "optB88-vdW": 1.73, "RPBE": 1.72}}, "rise_from_the_clean_face_eV": {"rev-vdW-DF2": 0.19, "r²SCAN+rVV10": 0.23, "optB88-vdW": 0.2, "RPBE": 0.4, "range": "0.21 eV, 82% of their mean size (0.04 eV without RPBE)", "signs": "agree"}, "in_rev-vdW-DF2": {"bonded": "Ir to 4 Ir; Ir to a spectator's C (×2)", "bonded_on_the_clean_face": "Ir to 3 Ir", "bonds_to_the_slab_Å": {"Ir1–Ir(s)": [2.48, 2.51, 2.87, 2.9]}, "bader_charge_e": 0.26, "work_function_eV": {"the_layer_alone": 6.23, "with_it": 6.22}, "wavenumbers_cm-1": "107 151 192", "to_the_nearest_spectators_Å": ["Ir1–C(l) 2.03", "Ir1–C(l) 2.04", "Ir1–C(l) 3.47"], "structure_Å": "Ir1 0.00 0.00 1.75; Ir(s) -1.98 -1.13 0.01; Ir(s) 0.80 -1.25 -0.27; Ir(s) -0.65 1.25 -0.29; Ir(s) 2.05 1.15 0.04; C(l) 1.76 0.96 2.07; C(l) -1.87 -0.79 2.03; C(l) -0.23 -3.46 1.80"}, "run_times": ["a search for a fragment's layers with the learned potential PET-MAD (136 atoms): 3,047 s on 16 vCPUs (AMD EPYC).", "anneals by molecular dynamics, and relaxations with a learned potential, and not DFT (112 atoms): 83 s on one shared H100.", "relaxations with a learned potential, and not DFT, 2 runs (112 to 113 atoms): 2 s each on one shared H100.", "rev-vdW-DF2 relaxation of a slab in our DFT code, 9 runs (112 to 113 atoms): 79 to 908 s each on 16 vCPUs (AMD EPYC, Intel Xeon).", "rev-vdW-DF2 single point on a slab in our DFT code, with a search for lower electronic states, 3 runs (112 to 113 atoms): 47 to 661 s each on 16 vCPUs (AMD EPYC).", "a search for a fragment's poses with the learned potential PET-MAD (97 atoms): 60 s on 16 vCPUs (AMD EPYC).", "a search for a fragment's poses among spectators with the learned potential PET-MAD (113 atoms): 422 s on 16 vCPUs (AMD EPYC).", "r²SCAN+rVV10 single point on a slab in our DFT code, with a search for lower electronic states, 2 runs (112 to 113 atoms): 280 to 358 s each on 16 vCPUs (AMD EPYC).", "optB88-vdW single point on a slab in our DFT code, with a search for lower electronic states, 2 runs (112 to 113 atoms): 72 to 506 s each on 16 vCPUs (AMD EPYC, Intel Xeon).", "RPBE single point on a slab in our DFT code, with a search for lower electronic states, 2 runs (112 to 113 atoms): 49 to 61 s each on 16 vCPUs (AMD EPYC).", "rev-vdW-DF2 force constants of an adsorbate by finite differences in our DFT code (113 atoms): 212 s on 16 vCPUs (AMD EPYC)."]}